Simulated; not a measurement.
{"formula": "ZnWF6", "space_group": "R-3", "property": "effective masses", "method": {"name": "r²SCAN+U without spin–orbit coupling or phonons, as the bare bands' conductivity masses, averaged over each edge's carriers at 300 K", "program": "The DFT code and BoltzTraP2 26.3.1"}, "notes": ["A carrier's mass is the harmonic mean over directions.", "The distance to the next band is the least at one k-point, among the states within 0.1 eV of the edge.", "A density-of-states mass is that of one band with both spins which would hold as many carriers.", "Spin–orbit coupling on its heavy atoms can change the masses markedly.", "The moments are held in their order, which a real crystal may have lost at 300 K. Another order, even of nearly the same energy, can halve or double a heavy mass.", "These masses can depend strongly on the U, and with the same U two codes differed by a quarter in one of our tests. Real carriers in such a crystal may hop as small polarons, which are left out.", "Coordinates of k are in the reciprocal axes of the conventional cell.", "The remaining notes are on the crystal's structure and ground state.", "The gap in r²SCAN+U may be too narrow, but a U on Mo or W can also open a gap in a crystal that is really a metal.", "The magnetic orders were compared without spin–orbit coupling, which is strong on W, and can change which is lowest.", "r²SCAN+U can choose the wrong magnetic order, or give one to a crystal that really has none."], "caution": "Some of these results are doubtful; see the notes after them.", "structure": {"cell": {"a": 5.075, "c": 14.202}, "sites": [["Zn", "3a", 0, 0, 0], ["W", "3b", 0, 0, 0.5], ["F", "18f", 0.0069, 0.3712, 0.2503]], "relaxed_in": "r²SCAN+U (U = 3 eV on W)", "starting_structure": "a calculated one from the Materials Project"}, "values": {"electron_mass_mₑ": 24, "electron_masses_by_direction_mₑ": {"in the ab plane": 37, "along c": 14}, "electron_density_of_states_mass_mₑ": 19, "effective_density_of_conduction_states_at_300_K_per_cm3": 2.1e+21, "conduction_bottom_at": "zone-boundary point k = (0.5, 0, 0.5)", "distance_to_the_next_conduction_band_of_its_spin_eV": 1.5, "distance_to_the_conduction_bottom_of_the_other_spin_eV": 1.03, "hole_mass_mₑ": 8.7, "hole_masses_by_direction_mₑ": {"in the ab plane": 7.5, "along c": 13}, "hole_density_of_states_mass_mₑ": 15, "effective_density_of_valence_states_at_300_K_per_cm3": 1.5e+21, "valence_top_at": "Γ", "distance_to_the_next_valence_band_of_its_spin_eV": 0.0, "distance_to_the_valence_top_of_the_other_spin_eV": 2.95}, "ground_state": {"method": "r²SCAN+U", "program": "dft", "energy_above_hull_meV_per_atom": 0, "magnetic_order": "ferromagnetic", "kind_of_order_is_decided_in_this_method": false}, "notes_on_the_results": {"notes": ["Two bands of one spin meet at the valence top.", "The remaining notes are on the crystal's structure and ground state.", "The magnetic order is undecided, since the lowest states are too close to rank with confidence.", "The gap depends on the order: in r²SCAN+U and on the same k-points, another state, with opposed spins and no net moment, has a gap that is 0.05 eV wider."], "on_the_method": {"known_error": "We have no test on magnets or on bands as narrow as its electrons' and holes', whose masses depend strongly on the functional and the U, and whose real carriers often hop as small polarons."}}, "run_times": {"this_property": ["r²SCAN+U single point with band energies, 5 runs (8 atoms, 8×8×8 k-mesh, spin-polarised): from 8 s (bands at 78 k-points) to 19 s (bands at 320 k-points) on 16 vCPUs (AMD EPYC), summing to 66 s.", "BoltzTraP2, band interpolation and Boltzmann transport (8 atoms, 3 bands, 350 irreducible k-points): 10 s on 4 vCPUs (AMD EPYC).", "Together these used 18 vCPU-minutes."]}}